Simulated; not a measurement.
{"formula": "Li4Ba", "space_group": "P6_3/mmc", "property": "surface energy and work function", "of": {"face": "(1 0 -1 1)", "terminations": ["Li, with Li at 0.70 Å and 2 Li at 0.98 Å beneath it as cut", "Li, with 2 Li at 0.28 Å beneath it as cut"]}, "method": {"name": "r²SCAN on a slab", "program": "dft", "known_error": "In our r²SCAN tests, work functions were 0.2 eV too low on average and up to 0.7 (37 faces of 16 crystals), and five elements' mean surface energies within 21% of measurement; compounds' are untested."}, "notes": ["The surface stress is rough: in our test on one face of a metal, it went from 0.8 to 1.9 N/m with the mesh and the thickness.", "The slab's two sides differ, so its energy and stress are their means, and any pair of numbers is in the order of the terminations.", "The slab is bare and stoichiometric. A learned potential (PET-OMat) chose its cut and starting positions, from which r²SCAN relaxed it, with its middle held. A reconstruction may have been missed, and no other thickness was tried."], "values": {"mean_surface_energy_J_per_m2": 0.41, "work_function_eV": [2.66, 2.63], "mean_tensile_surface_stress_averaged_over_directions_N_per_m": 0.2, "outer_atoms_move_out_from_slab_middle_A": [{"Li": 0.11}, {"Li": -0.11}]}, "structure": {"cell": {"a": 10.892, "c": 8.993}, "sites": [["Li", "2a", 0, 0, 0], ["Li", "4f", "1/3", "2/3", 0.0858], ["Li", "6h", 0.9008, 0.8016, 0.25], ["Li", "12k", 0.163, 0.326, 0.0664], ["Ba", "6h", 0.5277, 0.0554, 0.25]], "relaxed_in": "r²SCAN", "starting_structure": "a measured one from the Crystallography Open Database", "slab": {"atoms": 60, "thickness_A": 13.0, "surface_cell": {"a": 10.89, "b": 14.12, "gamma": 67.3}}}, "ground_state": {"method": "r²SCAN", "program": "dft", "energy_above_hull_meV_per_atom": 0, "magnetic_order": "none"}, "notes_on_the_results": {"notes": ["The cut breaks 15.5 Li–Ba (3.84 to 4.11 Å), 14.1 Li–Li (2.93 to 3.30 Å) and 4.9 Ba–Ba (4.54 to 4.62 Å) bonds per nm², for the two new faces together.", "Another cut of this face gives 0.44 J/m², as the mean of its two sides."]}, "run_times": {"this_property": ["The learned potential PET-OMat, first guess at the structure, which DFT may not use (30 atoms): 16 s on 4 vCPUs (AMD EPYC).", "The learned potential PET-OMat, screening and relaxations of candidate slabs, 4 runs: from 30 s (at most 112 atoms, 1 face) to 3.6 min (at most 200 atoms, 4 faces) on 16 vCPUs, summing to 7.8 min.", "r²SCAN relaxation in a fixed cell, 7 runs (60 atoms, cell with vacuum): from 31 s (16 k-points, 5 steps) to 64 s (16 k-points, 4 steps) on 16 vCPUs, summing to 5.8 min.", "r²SCAN single point, 10 runs: from 14 s (30 atoms, 200 k-points) to 52 s (60 atoms, 25 k-points, cell with vacuum) on 16 vCPUs, summing to 6.1 min.", "Together these used 5.3 vCPU-hours.", "These runs were for 7 cuts of its faces together."]}}